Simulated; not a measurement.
{"formula": "BaIn2TiF8", "space_group": "P2/m", "property": "band gap under pressure", "method": {"name": "r²SCAN+U (U = 1.4 eV on Ti), from cells of slightly less and more volume with the shape and atoms relaxed, at 0 K", "program": "dft", "known_error": "In our tests of r²SCAN on nine mostly stiff crystals without moments, the gap's dE/d ln V was on average 1.0 eV from the measured one and its dE/dP 7 meV per GPa, though a soft crystal's error per GPa can be many times that."}, "notes": ["The remaining notes are on the crystal's structure and ground state.", "In our tests on five chlorides and bromides, the gap in r²SCAN with a U was up to 1.5 eV too narrow. We have tested no fluoride, whose gap may be several eV too narrow."], "caution": "Some of these results are doubtful; see the notes after them.", "values": {"gap_slope_with_pressure_meV_per_GPa": -131, "gap_slope_with_log_volume_eV": 3.68, "least_direct_gap_slope_with_log_volume_eV": 2.95, "hydrostatic_bulk_modulus_GPa": 28.0}, "structure": {"cell": {"a": 4.598, "b": 7.566, "c": 6.349, "beta": 92.94}, "sites": [["Ba", "1a", 0, 0, 0], ["In", "2l", 0.5, 0.2592, 0.5], ["Ti", "1b", 0, 0.5, 0], ["F", "2m", 0.4822, 0, 0.2495], ["F", "2n", 0.3399, 0.5, 0.166], ["F", "4o", 0.1266, 0.3139, 0.8244]], "relaxed_in": "r²SCAN+U (U = 1.4 eV on Ti)", "starting_structure": "a calculated one from the Alexandria database"}, "ground_state": {"method": "r²SCAN+U", "program": "dft", "energy_above_hull_meV_per_atom": 127, "band_gap_eV": 1.76, "magnetic_order": "none"}, "notes_on_the_results": {"notes": ["With 2% less and more volume (steps of 0.02 in ln V), and the shape and atoms relaxed, the pressure changes by +0.61 and −0.52 GPa, which is a bulk modulus of 28.0 GPa. Each 1% of volume changes a by 0.57%, b by 0.05% and c by 0.36%, and the angles too.", "The r²SCAN+U gap changes by −76 meV when squeezed and by +71 meV when stretched, so dE/d ln V is 3.68 eV and dE/dP is −131.3 meV per GPa.", "The least direct gap changes by −60 meV when squeezed and by +58 meV when stretched, so its dE/d ln V is 2.95 eV and its dE/dP is −105.3 meV per GPa.", "A small strain leads to a lower energy, so the structure may be unstable, and these results are for it with its symmetry kept."]}, "run_times": {"this_property": ["r²SCAN+U relaxation in a fixed cell, 9 runs (12 atoms, 180 k-points): from 7 s (1 step) to 21 s (5 steps) on 16 vCPUs, summing to 1.9 min.", "r²SCAN+U single point with band energies, 3 runs (12 atoms, 180 k-points, bands at 69 k-points): 14 to 24 s each on 16 vCPUs (Intel Xeon), summing to 59 s.", "Together these used 46 vCPU-minutes."]}}